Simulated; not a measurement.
{"formula": "LaSc2Pt2", "space_group": "I4/mmm", "property": "plasma frequency and Fermi velocity", "method": {"name": "r²SCAN", "program": "The DFT code and BoltzTraP2 26.3.1", "known_error": "In our tests on 28 metals, its plasma frequencies missed the measured ones by 13% in the median and were mostly too high, most of all in the magnets Fe and FeSn, at 1.7 and 2.6 times the measured."}, "notes": ["BoltzTraP2 interpolated the bands from 180 irreducible k-points. The sums over the Fermi surface are at 300 K, without spin–orbit coupling. The plasma frequency is Drude's, unscreened. All electrons are taken to have one mean free path λ, which isn't calculated. Correlations that make electrons heavier are left out.", "These are the figures of the magnetic order that is given, and can change much with that order."], "caution": "The crystal's structure or ground state is in some doubt; see the notes after the results.", "values": {"plasma_frequency_eV": 3.43, "rms_fermi_velocity_1e5_m_per_s": 2.85, "resistivity_times_mean_free_path_1e-16_ohm_m2": 13.5, "lowest_plasma_frequency_eV": 3.19, "highest_plasma_frequency_eV": 3.54, "resistivity_times_mean_free_path_along_best_axis_1e-16_ohm_m2": 12.7, "resistivity_times_mean_free_path_along_worst_axis_1e-16_ohm_m2": 15.4, "spin_polarisation_of_current_percent": 16}, "structure": {"cell": {"a": 4.438, "c": 11.609}, "sites": [["La", "2a", 0, 0, 0], ["Sc", "4d", 0, 0.5, 0.25], ["Pt", "4e", 0, 0, 0.383]], "relaxed_in": "r²SCAN", "starting_structure": "a calculated one from the Alexandria database"}, "ground_state": {"method": "r²SCAN", "program": "dft", "energy_above_hull_meV_per_atom": 41, "magnetic_order": "ferromagnetic", "kind_of_order_is_decided_in_this_method": false}, "notes_on_the_results": {"notes": ["The plasma frequency is 3.54 eV in the ab plane and 3.19 along c, with a root mean square of 3.43.", "The resistivity times λ is 12.7 × 10⁻¹⁶ Ω m² in the ab plane and 15.4 along c, with a harmonic mean of 13.5.", "The mean plasma frequency is 2.61 eV for the majority spin and 2.21 eV for the minority spin, which add in squares. In these sums the two spins have 0.76 and 0.51 states per eV and atom, with root-mean-square velocities of 2.80 and 2.91 × 10⁵ m/s. With one relaxation time, the current's spin polarisation is 16%, in favour of the majority spin.", "The remaining notes are on the crystal's structure and ground state.", "The magnetic order is undecided, since the lowest states are too close to rank with confidence. DFT often gives a metal weak moments that the real one lacks, so this one's may not be real.", "Spin–orbit coupling takes the ground state's largest spin moment from 0.17 to 0.05 μB."]}, "run_times": {"this_property": ["r²SCAN single point with band energies (5 atoms, 864 k-points, bands at 87 k-points, spin-polarised): 31 s on 4 vCPUs (AMD EPYC).", "r²SCAN single point with band energies, 2 runs (5 atoms, 864 k-points, spin-polarised): 13 s (bands at 180 k-points) and 20 s (bands at 320 k-points) on 16 vCPUs (AMD EPYC).", "BoltzTraP2, band interpolation and Boltzmann transport, 2 runs (5 atoms, 8 bands): 5 s (87 irreducible k-points) and 5 s (180 irreducible k-points) on 4 vCPUs (AMD EPYC).", "Together these used 12 vCPU-minutes."]}}